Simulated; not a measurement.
{"formula": "C7H4BrF2NO", "space_group": "P2_12_12_1", "property": "band gap", "method": {"name": "HSE06, without phonons or spin–orbit coupling, but for the values that name the coupling", "program": "dft", "known_error": "In our tests on crystals of molecules or rare-gas atoms, HSE06's gap was 2 to 4.6 eV narrower than our G₀W₀'s and 3.8 narrower than one measured band gap, though 0.3 above one edge of absorption."}, "notes": ["Coordinates of k are in the reciprocal axes of the conventional cell."], "structure": {"cell": {"a": 4.48, "b": 11.005, "c": 14.757}, "sites": [["C", "4a", 0.0367, 0.0902, 0.0704], ["C", "4a", 0.0335, 0.2411, 0.1852], ["C", "4a", 0.0776, 0.6986, 0.3964], ["C", "4a", 0.1416, 0.9278, 0.6967], ["C", "4a", 0.1962, 0.2466, 0.3903], ["C", "4a", 0.2565, 0.0254, 0.1157], ["C", "4a", 0.251, 0.1796, 0.2347], ["H", "4a", 0.0911, 0.2797, 0.6718], ["H", "4a", 0.1574, 0.0595, 0.5901], ["H", "4a", 0.2465, 0.7502, 0.4319], ["H", "4a", 0.1713, 0.7269, 0.9498], ["O", "4a", 0.0773, 0.7394, 0.1062], ["N", "4a", 0.1349, 0.7778, 0.8171], ["Br", "4a", 0.1086, 0.5279, 0.5407], ["F", "4a", 0.0729, 0.4873, 0.7582], ["F", "4a", 0.0689, 0.8469, 0.2827]], "relaxed_in": "r²SCAN+rVV10", "starting_structure": "a measured one from the Crystallography Open Database"}, "values": {"band_gap_eV": 4.92, "gap_type": "direct", "valence_top_at": "Γ", "conduction_bottom_at": "Γ", "least_direct_gap_eV": 4.92, "band_gap_with_spin_orbit_eV": 4.91}, "ground_state": {"method": "r²SCAN+rVV10", "program": "dft", "energy_above_hull_meV_per_atom": 292, "band_gap_eV": 4.1, "magnetic_order": "none"}, "notes_on_the_results": {"notes": ["The valence bands are as high at the zone-boundary point k = (0, 0.5, 0), to within 0.01 eV.", "The gap with spin–orbit coupling is HSE06's, less the 0.01 eV that the coupling takes from the gap in r²SCAN on this structure.", "The remaining notes are on the crystal's structure and ground state.", "Its volume ends 8% smaller than in the measured structure from which it began. The calculation leaves out thermal and zero-point expansion."]}, "run_times": {"this_property": ["HSE06 single point with band energies (64 atoms, 10 k-points, bands at 7 k-points): 71 s on 32 vCPUs (Intel Xeon).", "r²SCAN single point (64 atoms, 12 k-points): 50 s on 4 vCPUs (Intel Xeon).", "r²SCAN single point (64 atoms, 60 k-points): 26 s on 16 vCPUs (Intel Xeon).", "r²SCAN single point with band energies, 2 runs (64 atoms, 12 k-points): 37 s (bands at 19 k-points) and 67 s (bands at 46 k-points) on 16 vCPUs (Intel Xeon).", "r²SCAN+SOC single point with band energies (64 atoms, 12 k-points, with a search for the band edges over many further k-points): 5.4 min on 16 vCPUs (Intel Xeon).", "Together these used 2.7 vCPU-hours.", "Of these, the runs added for a study of the band edges with spin–orbit coupling (methods run: r²SCAN, r²SCAN+SOC) used 2.1 vCPU-hours.", "A calculation may also rest on runs that weren't added for it."]}}